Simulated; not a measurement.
{"formula": "Rb3Ac2PaTe6", "space_group": "C2/m", "property": "electric field gradients and quadrupole couplings", "method": {"name": "r²SCAN+rVV10", "program": "dft", "known_error": "In our tests on 74 crystals, none a known magnet or with a U, 83 quadrupole couplings lay typically 10% from the measured ones, but small ones can be far off, and in four salts with nearly degenerate d orbitals Fe's Mössbauer splittings were mostly 1.6 to 3 times too large."}, "notes": ["The gradients are for atoms at rest. Vzz is the tensor's principal value of largest size. A coupling is the size of eQVzz/h, for the isotope's tabulated quadrupole moment Q (Stone, IAEA, INDC(NDS)-0833, 2021). A site's number counts its element's sites in the structure's order.", "Spin–orbit coupling is left out, which can move the gradients at and beside Pa and Te. In our tests it moved some heavy elements' by next to nothing, and Bi's in Bi₂Se₃ by over half.", "We haven't compared a gradient at Ac with measurement, so the known error doesn't cover it.", "The remaining notes are on the crystal's structure and ground state.", "Few compounds of Pa have been made, so a missing competing phase is likelier than usual.", "A partly filled 5f shell has several states in r²SCAN, and a calculation can end in one that is up to 0.1 eV per atom above the lowest, with another gap and another ranking of the magnetic orders. In our tests, r²SCAN's volumes for metals with moments on uranium, plutonium or americium ran from 6% too small to 15% too large.", "The ground state's moments on protactinium are the spins alone, without the orbital moments that spin–orbit coupling brings. The real moments on protactinium, and their order, may be quite different, and in many such metals they vanish.", "DFT can miss strong correlation in the 5f bands of protactinium, so the real states at the Fermi level may be quite different.", "r²SCAN+rVV10 can give a metal moments that are too large, or that the real one lacks, and can choose the wrong order."], "caution": "Some of these results are doubtful; see the notes after them.", "values": {"sites": {"Rb1": {"Vzz_1e21_V_per_m2": -2.52, "asymmetry": 0.22, "Vzz_axis": "at 42° to its shortest bond (to Te)", "isotope": "87Rb", "quadrupole_coupling_size_MHz": 8.13, "highest_NQR_line_MHz": 4.1}, "Rb2": {"Vzz_1e21_V_per_m2": -2.31, "asymmetry": 0.03, "Vzz_axis": "at 39° to its shortest bond (to Te)", "isotope": "87Rb", "quadrupole_coupling_size_MHz": 7.45, "highest_NQR_line_MHz": 3.73}, "Ac": {"Vzz_1e21_V_per_m2": 5.43, "asymmetry": 0.1}, "Pa": {"Vzz_1e21_V_per_m2": null}, "Te1": {"Vzz_1e21_V_per_m2": 1.4, "asymmetry": 0.51}, "Te2": {"Vzz_1e21_V_per_m2": 1.51, "asymmetry": 0.1}}}, "structure": {"cell": {"a": 8.248, "b": 14.275, "c": 8.88, "beta": 108.03}, "sites": [["Rb", "2a", 0, 0, 0], ["Rb", "4g", 0, 0.3296, 0], ["Ac", "4h", 0, 0.1658, 0.5], ["Pa", "2d", 0, 0.5, 0.5], ["Te", "4i", 0.2522, 0, 0.7153], ["Te", "8j", 0.2313, 0.3395, 0.7137]], "relaxed_in": "r²SCAN+rVV10", "starting_structure": "a calculated one from the Alexandria database"}, "ground_state": {"method": "r²SCAN+rVV10", "program": "dft", "energy_above_hull_meV_per_atom": 26, "magnetic_order": "antiferromagnetic", "kind_of_order_is_decided_in_this_method": false}, "notes_on_the_results": {"notes": ["In 10²¹ V/m², Vzz comes out as −8.8 (asymmetry 0.81) at Pa. That isn't given as a value, since the f shell may be partly filled, and this calculation can't be relied on for which of its orbitals are filled.", "At Ac, Te1 and Te2, a coarser mesh of k-points may change the gradient by up to a quarter, or by 0.04 × 10²¹ V/m² where it is small.", "The gradients are those of the magnetic state, whose order, uneven filling of the orbitals or slight distortion can give a site a gradient or an asymmetry that the structure's symmetry forbids. Where it makes a site's atoms differ, the largest is given. Vzz runs from +1.31 to +1.51 at Te2. An NQR line leaves out the hyperfine field of that order, which would split it.", "Where the asymmetry is near 1, Vzz's sign and axis say little.", "The remaining notes are on the crystal's structure and ground state.", "The magnetic order is undecided, since the orders that were compared may have ended in different structures or states.", "In its magnetic order, a distortion shifts atoms by up to 0.01 Å, which is averaged out in the structure that is given."]}, "run_times": {"this_property": ["r²SCAN+rVV10 single point with electric field gradients (24 atoms, 224 k-points, spin-polarised): 42 min on 32 vCPUs (Intel Xeon).", "r²SCAN+rVV10 single point with electric field gradients (24 atoms, 108 k-points, spin-polarised): 8.8 min on 16 vCPUs (AMD EPYC).", "Together these used 25 vCPU-hours."]}}